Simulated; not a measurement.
{"formula": "BiCu3O4", "space_group": "Pm-3n", "property": "magnetic ordering temperature, exchange couplings and magnons", "method": {"name": "r²SCAN linear response, with a classical Monte Carlo", "program": "The DFT code and UppASD 6.0.2"}, "notes": ["These values belong to the calculated collinear order, which may well not be the real one, and another order would have others.", "The spins are turned slightly, with all the electrons free to relax, and the energy is mapped on E = −Σ J e·e over pairs of unit vectors, so a positive J favours parallel spins.", "The response leaves out the U with which the crystal was relaxed.", "The model leaves out anisotropy, which can hold a collinear order against a small gain.", "The Curie–Weiss temperature is much rougher than an ordering temperature, and can have the wrong sign where couplings compete.", "A coupling's neighbours are the number of such pairs that an atom of its first site has, on average.", "The values leave out spin–orbit coupling.", "The remaining notes are on the crystal's structure and ground state.", "r²SCAN+U can choose the wrong magnetic order, or give one to a crystal that really has none."], "caution": "Some of these results are doubtful; see the notes after them.", "structure": {"cell": {"a": 5.711}, "sites": [["Bi", "2a", 0, 0, 0], ["Cu", "6c", 0.25, 0, 0.5], ["O", "8e", 0.25, 0.25, 0.25]], "relaxed_in": "r²SCAN+U (U = 3 eV on Cu)", "starting_structure": "a calculated one from the Alexandria database"}, "values": {"curie_temperature_K": null, "mean_field_temperature_K": null, "curie_weiss_temperature_K": 46, "model_keeps_the_order": false, "magnon_bandwidth_meV": null, "mean_spins_with_what_they_induce_μB": {"Cu": 0.67}, "chief_couplings": [{"pair": "Cu–Cu", "distance_Å": 2.86, "neighbours": 2, "J_meV": -6.19}, {"pair": "Cu–Cu", "distance_Å": 3.5, "neighbours": 8, "J_meV": 5.59}, {"pair": "Cu–Cu", "distance_Å": 5.34, "neighbours": 16, "J_meV": 0.24}, {"pair": "Cu–Cu", "distance_Å": 5.71, "neighbours": 4, "J_meV": -1.58}, {"pair": "Cu–Cu", "distance_Å": 5.71, "neighbours": 2, "J_meV": 0.09}, {"pair": "Cu–Cu", "distance_Å": 6.38, "neighbours": 4, "J_meV": -2.65}, {"pair": "Cu–Cu", "distance_Å": 6.38, "neighbours": 4, "J_meV": -0.06}, {"pair": "Cu–Cu", "distance_Å": 6.7, "neighbours": 8, "J_meV": -0.88}, {"pair": "Cu–Cu", "distance_Å": 11.77, "neighbours": 4, "J_meV": 0.72}, {"pair": "Cu–Cu", "distance_Å": 11.77, "neighbours": 12, "J_meV": 0.01}]}, "ground_state": {"method": "r²SCAN+U", "program": "dft", "energy_above_hull_meV_per_atom": 136, "magnetic_order": "ferromagnetic", "kind_of_order_is_decided_in_this_method": false}, "notes_on_the_results": {"notes": ["An oxide or a halide without a gap is often a false metal, whose couplings can be far from the real crystal's.", "In this calculation it is a metal. The moment on O (0.18 μB) counts as induced, and not as a spin. Induced moments are by Hirshfeld's partitioning.", "All of one atom's couplings add up to: Cu +12.0 meV. The model fades them out between 12 and 24 Å, and each sum is of the faded ones, though the chief couplings are given whole.", "Cooled in UppASD, the model ends in a spiral with a period of about 12 Å, 3.9 meV per spin below this order. That gain is 39.2% of the cooled state's energy. In that state the Cu–Cu pairs at 3.50 Å that are parallel in this order have a mean cosine of +0.42, and the Cu–Cu pairs at 6.38 Å that are parallel in this order have a mean cosine of −0.14.", "In a classical Monte Carlo (UppASD) the cooled state orders at 22 K, against 77 K in mean field. Since that state isn't the collinear order that was calculated, neither of its temperatures is given as a value. Couplings from small turns may not hold so far from the calculated order, so they suggest only that turning some spins would lower it. Moments this small change their size as they turn, which the model leaves out, so the temperatures may be wrong by a factor of two or more.", "The response is on a k-mesh of 500 points, with a smearing of 0.1 eV.", "A metal's distant couplings converge slowly. In our test on 142 metals of up to 16 atoms, by the force theorem, a k-mesh 1.5 times as fine, with the couplings faded out by 36 Å, changed the mean-field temperature by a median 1%. It changed those stiffnesses and magnon speeds that we would give as values by a median 3%, and one in ten by over 14%, and it reversed the order's stability against small turns in 9 of the metals.", "The remaining notes are on the crystal's structure and ground state.", "The magnetic order is undecided, since the lowest states are too close to rank with confidence.", "The crystal comes out as a metal with its U, which suits insulators: a U favours moments, and an order of charges or orbitals that would open a gap can be missed."]}, "run_times": {"this_property": ["r²SCAN single point (16 atoms, 5×5×5 k-mesh, spin-polarised, light settings): 18 s on 4 vCPUs (AMD EPYC).", "r²SCAN single point with exchange couplings (16 atoms, 500 k-points, spin-polarised): 8.9 min on 8 vCPUs (Intel Xeon).", "UppASD, classical Heisenberg Monte Carlo temperature scan with the model's ground state (6 spins and 5,616 couplings per cell, supercells of some thousands of spins): 5.0 min on 4 vCPUs (AMD EPYC).", "Together these used 92 vCPU-minutes."]}}